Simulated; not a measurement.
{"formula": "Mg2In2Bi3", "space_group": "P-1", "property": "optical response and colour of a metal", "method": {"name": "r²SCAN+rVV10", "program": "dft", "known_error": "In our tests on 21 metals, its reflectance near 633 nm missed the measured one by 4 percentage points in the median, but by 19 to 28 in copper, TiN and AuAl₂, and in an earlier test by 38 in VN."}, "notes": ["The spectrum is that of independent particles, without local fields or spin–orbit coupling. The free electrons' damping isn't calculated, but taken as 0.1 eV. The transitions between bands are smeared by 0.1 eV, and their lifetimes, which would smooth peaks and dips, are left out.", "A reflectance is a flat surface's at normal incidence, and the colour is that of its mirror reflection in daylight. They and ε are means over polarisations. The film is free-standing and has that mean ε, and the sunlight is AM1.5G. The sphere is far smaller than the wavelength, and a value for a range is a mean over photon energy.", "The lowest plasmon is taken as the first energy at which ε₁ rises through zero with an ε₂ under 2, or under 5 if that zero is sharp. The strongest peak of energy loss can lie far higher. Over 8 eV ε₁ often grazes zero, so the plasmon can be many eV wide, and another zero could have counted. Its energy hasn't been tested against measurement."], "values": {"unscreened_plasma_energy_of_free_electrons_eV": 4.12, "least_unscreened_plasma_energy_over_polarisations_eV": 2.21, "polarisation_of_plasmon_and_onset": "in the direction in which the crystal conducts best", "lowest_plasmon_eV": 11.62, "interband_onset_eV": null, "reflectance_percent": {"450 nm": 62, "550 nm": 65, "633 nm": 64, "650 nm": 65}, "permittivity_at_633_nm": {"ε1": -3.9, "ε2": 23}, "interband_ε2": {"0.5 eV": 71, "0.75 eV": 52, "1 eV": 40, "1.25 eV": 30, "1.5 eV": 29, "2 eV": 22, "3 eV": 15, "5 eV": 5.5}, "plasmonic_quality_−ε1/ε2_at_633_nm": 0.17, "colour_CIELAB": {"L*": 84, "a*": -1, "b*": 2, "C*": 2}, "sunlight_absorbed_by_an_opaque_piece_percent": 36, "daylight_through_a_10_nm_film_percent": 19, "width_of_hyperbolic_range_eV": 0.08, "absorption_of_a_small_sphere_in_water_um2_per_um3": {"400 to 700 nm": 12, "700 to 1350 nm": 3.1}, "mean_interband_ε2_from_800_to_2500_nm": 42}, "structure": {"cell": {"a": 4.682, "b": 6.719, "c": 6.858, "alpha": 96.52, "beta": 106.7, "gamma": 95.13}, "sites": [["Mg", "2i", 0.3741, 0.0465, 0.7174], ["In", "2i", 0.4659, 0.408, 0.181], ["Bi", "1a", 0, 0, 0], ["Bi", "2i", 0.1358, 0.6961, 0.387]], "relaxed_in": "r²SCAN+rVV10", "starting_structure": "a calculated one from the Alexandria database"}, "ground_state": {"method": "r²SCAN+rVV10", "program": "dft", "energy_above_hull_meV_per_atom": 88, "magnetic_order": "none"}, "notes_on_the_results": {"notes": ["The free electrons' plasma energy is 4.12 eV (5.4 at 35° from b, 4.1 at 52° from a and 2.2 at 43° from a). The plasmon is given for light polarised in the direction in which the crystal conducts best. With the transitions between bands, the lowest plasmon lies at 11.62 eV, where that polarisation's ε₁ rises through zero and ε₂, with the free electrons' part, is 0.40.", "For light polarised in the direction in which the crystal conducts best, the ε₂ of the transitions between bands is already over 1 at 0.3 eV, the lowest energy that is looked at, so no onset is given. A clear window, in which it stays under 1 just above the plasmon, is looked for only where the plasmon lies under 5 eV.", "At 633 nm, by axis, ε is −21 + 17i at 36° from c, −7.5 + 28i at 48° from a and 17 + 24i at 43° from a. Depending on the polarisation, the reflectance runs from 52 to 78%, a contrast of 26 points.", "The absorption of a small sphere of it in water has no strong, clear peak between 0.5 and 5 eV, but rises to 87 μm² per μm³ by 5 eV. The sphere's plasmon needs ε₁ near −3.5 and a small ε₂.", "From 1.25 eV to 1.33 eV the crystal is hyperbolic: ε₁ is negative for one polarisation and positive for another, and in both larger in size than ε₂. The loss matters least at 1.28 eV, where ε is −42 + 40i at 36° from c and 19 + 19i at 43° from a. Its lower end is set by the negative ε₁, and just beyond it ε is −44 + 44i at 37° from c. Its upper end is set by the positive ε₁, and just beyond it ε is 19 + 19i at 44° from a."]}, "run_times": {"this_property": ["r²SCAN+rVV10 single point with independent-particle optics (7 atoms, 324 k-points, 102 bands, k·p interpolation between the k-points): 51 s on 16 vCPUs (AMD EPYC)."]}}